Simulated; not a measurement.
{"what": "The passage of one Ru atom through monolayer 1T-PtSe₂ with two Se vacancies, one in each face and as close as they can be.", "series": ["Metals through monolayer 1T-PtSe₂ with two Se vacancies, one in each face and as close as they can be (the metal changes)", "Ru through openings in monolayer 1T-PtSe₂ (the opening changes)", "Ru through sheets with two chalcogen vacancies, one in each face and as close as they can be (the sheet changes)"], "method": "Plane-wave PAW DFT in our DFT code, with a smooth cutoff about 570 eV, Gaussian smearing of 0.01 eV, a dipole correction and a search for lower electronic states at each minimum and top. Structures, and every value that names no other method, are from r²SCAN+rVV10 on Γ alone, at its own lattice constant. The values of HSE06+rVV10, rev-vdW-DF2, RPBE are single points at those structures, and not their own minima or saddles. HSE06's rVV10 has our DFT code's own fitted damping. RPBE has no dispersion. Each value under energies includes the change that r²SCAN+rVV10 gave on a Γ-centred 3×3 k-mesh. The periodic cell is neutral, with one guest, and the sheet free-standing, with no substrate, metal film or field. Energies are static, with no zero-point or thermal terms, and with collinear spin and no spin–orbit coupling.", "search": "The learned potential PET-MAD-S 1.6 proposed the structures: it dropped the atom on up to ten spots of each face (or of one, where they're alike) and put it at 16 random places in the sheet, all within 3.4 Å of the defect's middle, and relaxed 15 ways through, of which 3 had their minima relaxed in DFT. The minima and tops given here were then relaxed in r²SCAN+rVV10, with every atom free and the cell fixed, the tops by a climbing elastic band. The atom was also dropped into the widest channel in r²SCAN+rVV10 itself. The path is the lowest over all those hops, which may be joined through copies by symmetry. Hops that looked far lower than the highest weren't climbed. No path was tried on which the atom stays behind in place of one of the sheet's, so a lower route may exist.", "lab_check": "The barriers are unchecked, as we found no measured one for a metal's passage through a known opening. Against related measurements, mostly on supported sheets or bulk crystals, r²SCAN+rVV10 missed two of our marks. Taking a top under the free atom's energy plus 0.3 eV as passable, it gave 4 of 5 reported outcomes (3 of them inferred with DFT's help), but not the only one that was blocked, Au at bilayer silica. For K on graphene it gave a binding 46% (0.46 eV) stronger, and a height just over 7% lower, than those on graphite, against marks of 25% and 7%. It met our marks on 6 bond lengths in graphene's holes (1.2% off on average; 4 are EXAFS fits of N-doped carbon powders) and on adatoms' sites and magnetism (5 of 6 right, but not Co's site).", "known_errors": "The search can miss a lower path or minimum. A second one, with other random starts and twice the effort, moved 5 of 58 random cases' barriers by over 0.1 eV: one down by 0.4 eV (53%), and four up by 8 to 14%. Another learned potential led DFT to a barrier over 0.1 eV lower in 2 of 27 (by 4 to 5%), and to such a deeper minimum in 1 of 28 (by 7% of its binding). Cells about twice as large moved 10 barriers by 0.05 eV on average (1.5% of their mean, but 45% of the smallest), and their binding energies by up to 7%, though the cases that depend most on the k-mesh weren't among them. In 4 cases VASP, on the same structures, differed by up to 0.02 eV in the barrier (at most 8%) and up to 0.13 eV in the binding energy (29% of that one).", "definitions": "A minimum counts if the guest has pulled none of the sheet's atoms from its place and lies within 4.2 Å of the defect's axis, or else only where no other was found. A landing is the lowest such one that an atom dropped from that side relaxed into, which can lie within the sheet, or at which the proposed paths stopped at over 1.8 Å from the middle on that side, if the way from there has the same top. A barrier is the path's top over that landing, so it leaves out the energy to get away again afterwards. The binding energy is the free atom's and the empty sheet's, less that of the deepest minimum that counts, which needn't lie on the path. A height is over the sheet's middle plane, as that lies about the atom. The solid metal is hcp Ru.", "empty_sheet": {"cell": "Pt16Se30", "unstrained_lattice_constant_A": 3.684, "faces_are_alike": true, "widest_straight_channel_radius_to_the_nuclei_A": 2.01, "cell_moment_muB": {"r²SCAN+rVV10": 0.0, "HSE06+rVV10": 0.0, "rev-vdW-DF2": 0.0, "RPBE": 0.0}, "highest_filled_and_lowest_empty_level_from_the_upper_vacuum_eV": {"r²SCAN+rVV10": [-5.62, -4.86], "HSE06+rVV10": [-5.77, -4.76]}, "about": "This is the lowest form that was found from starts near the plain cut. One whose atoms have hopped to other sites could be lower.", "largest_move_as_the_opening_relaxed_A": 0.13}, "free_atom_moment_muB": {"r²SCAN+rVV10": 4.0, "HSE06+rVV10": 4.0, "rev-vdW-DF2": 4.0, "RPBE": 4.0}, "outcome": "In r²SCAN+rVV10 the opening holds the atom 2.2 eV more tightly than the perfect sheet does, so getting away costs more than passing.", "energies": {"barrier_from_above_eV": {"r²SCAN+rVV10": 1.29, "HSE06+rVV10": 1.44, "rev-vdW-DF2": 0.92, "RPBE": 0.98}, "binding_energy_eV": {"r²SCAN+rVV10": 5.23, "HSE06+rVV10": 4.9, "rev-vdW-DF2": 5.08, "RPBE": 4.0}, "top_over_the_free_atom_eV": {"r²SCAN+rVV10": -3.94, "HSE06+rVV10": -3.46, "rev-vdW-DF2": -4.16, "RPBE": -3.03}, "deepest_minimum_over_the_solid_metal_eV": {"r²SCAN+rVV10": 1.44}, "top_over_the_solid_metal_eV": {"r²SCAN+rVV10": 2.73}, "deepest_minimum_over_an_adatom_on_the_perfect_sheet_eV": {"r²SCAN+rVV10": -2.21, "HSE06+rVV10": -2.36, "rev-vdW-DF2": -1.57, "RPBE": -1.41}, "top_over_an_adatom_on_the_perfect_sheet_eV": {"r²SCAN+rVV10": -0.92, "HSE06+rVV10": -0.92, "rev-vdW-DF2": -0.64, "RPBE": -0.43}}, "agreement": {"barrier_from_above": "The 4 functionals span 0.52 eV (40% of r²SCAN+rVV10's value), and agree on the sign.", "binding_energy": "The 4 functionals span 1.23 eV (24% of r²SCAN+rVV10's value), and agree on the sign.", "top_over_the_free_atom": "The 4 functionals span 1.13 eV (29% of r²SCAN+rVV10's value), and agree on the sign."}, "rates": {"about": "log₁₀ of the passages a second of an atom at the upper landing, by Arrhenius's law with an assumed, and not calculated, attempt frequency of 10¹³ per second. It leaves out getting away on the far side, and the atom's leaving by easier ways.", "at_100_C": {"r²SCAN+rVV10": -4.4, "HSE06+rVV10": -6.4, "rev-vdW-DF2": 0.6, "RPBE": -0.2, "spread_in_decades": 7.0}, "at_400_C": {"r²SCAN+rVV10": 3.3, "HSE06+rVV10": 2.2, "rev-vdW-DF2": 6.1, "RPBE": 5.7, "spread_in_decades": 3.9}}, "landing_from_above": {"height_A": 1.3, "nearest_neighbours_A": {"Pt": [2.5, 2.5, 2.5]}, "guest_hirshfeld_moment_muB": 1.95, "guest_bader_charge_e": 0.44, "largest_move_of_a_sheet_atom_A": 0.14, "cell_moment_muB": {"r²SCAN+rVV10": 2.0, "HSE06+rVV10": 2.0, "rev-vdW-DF2": 2.0, "RPBE": 2.0}, "highest_filled_and_lowest_empty_level_from_the_upper_vacuum_eV": {"r²SCAN+rVV10": [-5.12, -4.68], "HSE06+rVV10": [-5.67, -4.54]}}, "top_of_the_path": {"height_A": -0.83, "nearest_neighbours_A": {"Pt": [2.42, 2.42], "Se": [2.61, 2.73]}, "guest_hirshfeld_moment_muB": 1.86, "guest_bader_charge_e": 0.44, "largest_move_of_a_sheet_atom_A": 0.65, "cell_moment_muB": {"r²SCAN+rVV10": 2.0, "HSE06+rVV10": 2.0, "rev-vdW-DF2": 2.0, "RPBE": 2.0}, "highest_filled_and_lowest_empty_level_from_the_upper_vacuum_eV": {"r²SCAN+rVV10": [-5.3, -4.81], "HSE06+rVV10": [-5.6, -4.74]}, "energy_of_bending_the_sheet_alone_eV": 1.26}, "lower_minimum_with_an_atom_of_the_sheet_out_of_its_place": {"under_the_deepest_that_counts_eV": 0.59, "height_A": 0.11, "from_the_axis_A": 1.93, "nearest_neighbours_A": {"Pt": [2.41], "Se": [2.43, 2.46, 2.5, 2.56]}, "sheet_bonds_opened": ["Pt–Se from 2.51 to 4.90 Å", "Pt–Se from 2.51 to 3.54 Å", "Pt–Se from 2.47 to 3.51 Å", "Pt–Se from 2.47 to 3.36 Å"], "sheet_bonds_made": ["Pt–Pt from 3.42 to 2.55 Å", "Pt–Pt from 3.58 to 2.57 Å"]}, "path": {"about": "From above to below, in r²SCAN+rVV10, without the finer mesh. Energies count from the landing from above, and the images' include the smearing's entropy.", "steps": [{"minimum_eV": 0.0, "height_A": 1.3, "nearest_neighbours_A": {"Pt": [2.5, 2.5, 2.5]}}, {"hop": "climbed", "top_eV": 1.23, "images_height_A": [1.3, 0.42, -0.17, -0.13, -0.11], "images_eV": [0.0, 1.11, 1.23, 1.11, 1.01], "images_cell_moment_muB": [2.0, 2.0, 2.0, 0.0, 0.0]}, {"minimum_eV": 1.01, "height_A": -0.11, "nearest_neighbours_A": {"Pt": [2.33, 2.41, 2.61], "Se": [2.4]}}, {"hop": "climbed", "top_eV": 1.28, "images_height_A": [-0.11, -0.15, -0.16, -0.83, -1.18, -1.3], "images_eV": [1.01, 1.15, 1.09, 1.28, 0.47, 0.0], "images_cell_moment_muB": [0.0, 0.0, 2.0, 2.0, 2.0, 2.0], "its_dips_relaxed": [{"minimum_eV": 1.01, "height_A": -0.11, "nearest_neighbours_A": {"Pt": [2.33, 2.41, 2.61], "Se": [2.4]}}]}, {"minimum_eV": 0.0, "height_A": -1.3, "nearest_neighbours_A": {"Pt": [2.5, 2.5, 2.5]}}], "crosses_this_far_from_the_axis_A": 0.9, "higher_paths_tops_eV": [1.33, 1.64]}, "structures": {"about": "Cartesian positions in Å, from r²SCAN+rVV10, of the guest and of 24 of the sheet's atoms about its way.", "cell": [[14.737, 0.0, 0.0], [-7.368, 12.763, 0.0], [0.0, 0.0, 17.0]], "empty": ["Pt -0.85 1.48 0.00", "Pt -2.74 4.75 0.00", "Se -0.89 3.64 1.27", "Se -2.71 2.59 -1.27", "Pt 2.74 -4.75 0.00", "Pt 0.85 -1.48 0.00", "Se 2.71 -2.59 1.27", "Se 0.89 -3.64 -1.27", "Pt 2.72 1.57 -0.09", "Se 4.52 0.53 1.29", "Se 2.66 -0.51 -1.37", "Pt 0.90 4.73 -0.05", "Se 2.72 3.66 1.29", "Se 0.89 2.56 -1.37", "Pt 4.55 -1.58 -0.05", "Se 4.64 2.68 -1.32", "Se -4.64 -2.68 1.32", "Pt -4.55 1.58 0.05", "Se -2.66 0.51 1.37", "Se -4.52 -0.53 -1.29", "Pt -0.90 -4.73 0.05", "Pt -2.72 -1.57 0.09", "Se -0.89 -2.56 1.37", "Se -2.72 -3.66 -1.29"], "landing_from_above": ["Ru 0.95 0.55 1.28", "Pt -0.94 1.57 0.01", "Pt -2.76 4.78 0.00", "Se -0.91 3.71 1.29", "Se -2.82 2.66 -1.34", "Pt 2.76 -4.78 0.00", "Pt 0.89 -1.60 0.01", "Se 2.76 -2.64 1.29", "Se 0.90 -3.77 -1.34", "Pt 2.77 1.60 -0.08", "Se 4.55 0.52 1.30", "Se 2.68 -0.53 -1.35", "Pt 0.91 4.76 -0.04", "Se 2.73 3.68 1.30", "Se 0.88 2.59 -1.35", "Pt 4.57 -1.59 -0.04", "Se 4.69 2.71 -1.37", "Se -4.64 -2.68 1.33", "Pt -4.59 1.59 0.05", "Se -2.70 0.53 1.37", "Se -4.53 -0.52 -1.29", "Pt -0.91 -4.77 0.05", "Pt -2.72 -1.57 0.09", "Se -0.89 -2.61 1.37", "Se -2.72 -3.66 -1.29"], "top_of_the_path": ["Ru 0.08 0.19 -0.85", "Pt -1.18 2.03 0.08", "Pt -2.76 4.77 0.03", "Se -0.89 3.99 1.56", "Se -2.96 2.73 -1.44", "Pt 2.81 -4.88 0.03", "Pt 1.08 -1.83 0.05", "Se 2.93 -2.81 1.42", "Se 0.98 -3.88 -1.30", "Pt 2.69 1.57 -0.14", "Se 4.46 0.51 1.26", "Se 2.65 -0.55 -1.44", "Pt 0.91 4.81 0.05", "Se 2.71 3.62 1.30", "Se 0.83 2.62 -1.43", "Pt 4.59 -1.64 -0.01", "Se 4.61 2.67 -1.33", "Se -4.60 -2.65 1.29", "Pt -4.63 1.60 0.00", "Se -2.73 0.61 1.32", "Se -4.51 -0.51 -1.34", "Pt -0.89 -4.78 0.05", "Pt -2.61 -1.49 0.01", "Se -0.84 -2.60 1.33", "Se -2.66 -3.63 -1.31"]}, "run_times": ["relaxation with r²SCAN+rVV10 in our DFT code (3 atoms): 9 s on 8 vCPUs (AMD EPYC).", "starting structures, relaxed by the learned potential PET-MAD-S 1.6 (46 atoms): 24 s on 4 vCPUs (AMD EPYC).", "r²SCAN+rVV10 relaxations in our DFT code, with searches for lower electronic states, 27 runs (46 to 47 atoms): 107 to 1,021 s each on 16 vCPUs (AMD EPYC, Intel Xeon).", "a search for resting places and paths, by the learned potential PET-MAD-S 1.6 (47 atoms): 643 s on 8 vCPUs (AMD EPYC).", "r²SCAN+rVV10 climbing elastic band in our DFT code, with a search for lower electronic states at its top, 7 runs (47 atoms): 871 to 2,773 s each on 16 vCPUs (AMD EPYC).", "single points in our DFT code, with searches for lower electronic states, by r²SCAN+rVV10, rev-vdW-DF2, RPBE, 4 runs (1 to 47 atoms): 85 to 1,430 s each on 16 vCPUs (AMD EPYC).", "HSE06+rVV10 single point in our DFT code, started from r²SCAN+rVV10's, with searches for lower electronic states, 4 runs (1 to 47 atoms): 16 to 55 s each on one H200.", "single points in our DFT code, with searches for lower electronic states, by r²SCAN+rVV10 (46 atoms): 184 s on 16 vCPUs (AMD EPYC).", "r²SCAN+rVV10 relaxation of the solid metal in our DFT code (2 atoms): 18 s on 8 vCPUs (AMD EPYC)."]}